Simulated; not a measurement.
{"formula": "Mg2RhPd", "space_group": "P4/mmm", "property": "Bader charges", "method": {"name": "r²SCAN, with Bader's analysis of the density", "program": "our DFT code", "known_error": "In our tests on over 100 crystals, our DFT code's and VASP's mean charges of an element differed by 0.01 e in the median, and by about 0.3 e at most, in perchlorates, where our DFT code's match a calculation with all the electrons."}, "notes": ["A Bader charge is not an oxidation state: in a salt it's usually smaller, and in an alloy it also counts how the atoms share the space.", "Our own script averages the atoms' charges, and gives any maximum of the density on a bond between two like atoms of a non-metal or metalloid to those atoms.", "Electrons between the atoms, as in an electride, count as an atom's unless the density has a maximum there."], "structure": {"cell": {"a": 4.381, "c": 3.149}, "sites": [["Mg", "2e", 0, 0.5, 0.5], ["Rh", "1a", 0, 0, 0], ["Pd", "1c", 0.5, 0.5, 0]], "relaxed_in": "r²SCAN", "starting_structure": "a calculated one from the Open Quantum Materials Database"}, "values": {"mean_charges_e": {"Mg": 1.58, "Rh": -1.7, "Pd": -1.47}, "mean_basin_volumes_Å3": {"Mg": 5.3, "Rh": 25.6, "Pd": 24.3}}, "ground_state": {"method": "r²SCAN", "program": "our DFT code", "energy_above_hull_meV_per_atom": 0, "magnetic_order": "none"}, "run_times": {"this_property": ["Our DFT code, r²SCAN single point with Bader charges (4 atoms, 3,388 k-points): 12 s on 4 vCPUs (AMD EPYC)."]}}